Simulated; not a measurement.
{"formula": "Ba2Ti3O8", "space_group": "C2/m", "property": "dielectric response", "method": {"name": "r²SCAN perturbation theory, at 0 K", "program": "dft", "known_error": "In our tests against measurements, in r²SCAN, electronic permittivities under 5, in transition metals' compounds, were typically 10% off (4 crystals)."}, "notes": ["The indices and the reflectance, at normal incidence, hold well below the gap and above the vibrations, and the polarisability is by Clausius and Mossotti's relation. A single permittivity is a mean over directions, and the single index and the reflectance follow from the mean electronic permittivity. The principal indices are listed lowest first, and the birefringence is their spread.", "Tensors have x along a and y in the plane of a and b, and a Born tensor is that of the atom at its site's listed position, with a row for each direction of the field. An element's sites are numbered in the structure's order.", "The listed frequencies are harmonic, at Γ and transverse, with each degenerate set given once, and a negative one is imaginary. Stability away from Γ wasn't calculated.", "The remaining notes are on the crystal's structure and ground state.", "In a wide-gap oxide of Ti, V, Nb, Ta, Mo or W, the gap in r²SCAN is typically 0 to 15% below the measured edge of absorption, by our tests."], "values": {"static_permittivity": null, "electronic_permittivity": 4.48, "ionic_permittivity": null, "refractive_index": 2.12, "principal_refractive_indices": [1.962, 2.189, 2.19], "birefringence": 0.228, "reflectance_below_the_gap": 0.128, "electronic_polarisability_Å3_per_formula_unit": 24.1, "static_permittivity_tensor": null, "electronic_permittivity_tensor": [[3.87, 0, -0.15], [0, 4.8, 0], [-0.15, 0, 4.77]], "born_charges_e": [{"site": "Ba", "mean": 2.94, "tensor": [[3.74, 0, 0.55], [0, 2.37, 0], [0.73, 0, 2.72]]}, {"site": "Ti1", "mean": 5.47, "tensor": [[4.24, 0, -1.89], [0, 5.24, 0], [-3.02, 0, 6.94]]}, {"site": "Ti2", "mean": 4.86, "tensor": [[2.6, 0, -0.24], [0, 6.57, 0], [0.1, 0, 5.41]]}, {"site": "O1", "mean": -2.65, "tensor": [[-1.89, 0, 0.02], [0, -2.75, 0], [0.05, 0, -3.32]]}, {"site": "O2", "mean": -2.52, "tensor": [[-2.33, 0, 0.44], [0, -3.96, 0], [0.43, 0, -1.28]]}, {"site": "O3", "mean": -2.69, "tensor": [[-2.12, -0.76, 0.08], [-0.83, -2.43, 0.65], [0.1, 0.55, -3.5]]}], "infrared_active_frequencies_cm-1": [-75, 86, 117, 139, 153, 188, 273, 287, 290, 321, 400, 419, 461, 499, 514, 565, 601, 628], "permittivity_that_each_adds": null, "other_optical_frequencies_cm-1": [-61, 104, 108, 114, 184, 250, 293, 342, 349, 364, 367, 418, 423, 516, 532, 573, 666, 692], "highest_polar_longitudinal_frequency_cm-1": 730}, "structure": {"cell": {"a": 12.451, "b": 6.184, "c": 5.179, "beta": 109.71}, "sites": [["Ba", "4i", 0.2776, 0, 0.8266], ["Ti", "2a", 0, 0, 0], ["Ti", "4h", 0, 0.264, 0.5], ["O", "4i", 0.09, 0, 0.3957], ["O", "4i", 0.4026, 0, 0.5192], ["O", "8j", 0.0881, 0.2157, 0.8802]], "relaxed_in": "r²SCAN", "starting_structure": "a calculated one from the Alexandria database"}, "ground_state": {"method": "r²SCAN", "program": "dft", "energy_above_hull_meV_per_atom": 77, "magnetic_order": "none"}, "notes_on_the_results": {"notes": ["The static permittivity is too unsure to count as a result. A vibration at Γ is imaginary, at 75i cm⁻¹, so in r²SCAN the crystal would distort, unless zero-point motion or heat holds it. The ions' response holds only at a minimum. Moving the atoms along the vibration at 75i cm⁻¹ would lower the space group to C2. From the electrons and the real vibrations alone, the static permittivity would be 25.2 along b, and from 13.8 to 59.9 in the plane of a and c, with a mean of 33.0.", "The lowest optical vibration's kinetic energy is 58% Ti and 41% O, and the highest one's 97% O.", "By site, the lowest vibration's kinetic energy is 55% Ti2 and 35% O1.", "The structure's symmetry forbids piezoelectricity."]}, "run_times": {"this_property": ["r²SCAN DFPT Γ-point phonons, permittivity and Born charges with their ground state (13 atoms, 48 k-points, further k-points of its own for the field's response): 25 s on 16 vCPUs (AMD EPYC)."]}}